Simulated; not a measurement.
{"subject": "Diffusion of one Cu adatom on Si(111), with one H on each top Si atom", "series": ["Adatoms on Si(111), with one H on each top Si atom, in which the adatom changes"], "substrate": "The cell has H₁₈Si₅₄ and one adatom, in 11.53 × 11.53 Å at 120°, and is 25.5 Å high. The slab was cut from the bulk crystal, with 3 bilayers and an H-capped back. The lowest bilayer and its H are held. Its lattice constants are r²SCAN+rVV10's. The clean slab was relaxed in each semilocal method, also from one random shake, which found nothing lower by over 0.02 eV.", "method": {"r²SCAN+rVV10": "Plane-wave PAW in the DFT code, with a cutoff of 510 eV (the middle of a smooth one), 2 × 2 k-points centred on Γ, Gaussian smearing of 0.01 eV extrapolated to zero, and a dipole correction. Spin is collinear, with a free moment. Each site and saddle is converged to 0.03 eV/Å on DFT's own forces, and each saddle's DFT curvature along its path is negative or nearly zero, unless a doubt says otherwise. Forces had an SCF tolerance of 1e-6 eV an atom, which is looser than the default. Each energy had the default, and the program's search for lower electronic states.", "rev-vdW-DF2": "Converged in the same way in the same cell, with a cutoff of 510 eV. Its points began at r²SCAN+rVV10's, and it had no search of its own for other sites or paths.", "PBEsol": "Converged in the same way in the same cell, with a cutoff of 510 eV. Its points began at r²SCAN+rVV10's, and it had no search of its own for other sites or paths.", "HSE06+D3(BJ)": "Single points on r²SCAN+rVV10's structures, at 510 eV, with the search for lower electronic states. D3 has its published weights, under which its coefficients can jump along a path, so the barriers are HSE06's without it. Only each route's highest saddle was repeated.", "search": "The learned potential PET-MAD-S v1.6.0, corrected to this case's 33 r²SCAN+rVV10 points, proposed the structures. From 8 unlike places it found 1 site and traced 1 path between sites. Exchange with the surface's atoms isn't covered. Every energy here is DFT's, but which sites a saddle joins, and the stability of each point in other directions, rest on that corrected potential. Routes that stop at a minimum beneath the surface weren't sought.", "left_out": "The energies have no zero-point or thermal part, and no spin–orbit coupling. The cell is neutral, and the surface has no defects but those named."}, "known_errors": ["Against 87 measured barriers on flat faces, mostly of metals, r²SCAN+rVV10's median error is 26% (0.08 eV), more often too high than too low, which misses our mark of 20%. Between cases that share an adatom or a substrate and differ by over 0.1 eV, it has the right order in 169 of 186 pairs, with a mean error of 47% of the mean difference. The measurements have errors too, and those of different laboratories sometimes differ severalfold. Only 9 of them aren't on metals (Ge(001), Si(001), TiO2(110), graphene), and there the median error is 31% (0.09 eV), or 26% in PBEsol.", "Against 26 measured adsorption energies of metal atoms, nearly all on metals, r²SCAN+rVV10's median error is 26% (0.53 eV; always guessing the measured median gives 15%), and it binds too strongly in 21. That misses our mark of 10%.", "A harder search from other starts, begun on another potential, was made for 19 random cases of this sort (4 slower ones, on the less symmetric faces above all, had not ended, and may do worse). It changed 1 of 18 barriers by over 0.03 eV (+0.12 eV), and 3 more had a value in only one of the searches. Rearranged structures are only met by chance, and it met one over 0.1 eV below the usual search's lowest in 4 of those cases. In one its lowest site was 0.1 eV (3%) lower.", "Thicker or wider slabs of this sort weren't tried with an adatom."], "meanings": "An adsorption energy is from the clean slab and the free atom, and is negative where the atom binds. A barrier for hopping is the highest saddle on the lowest route that was found from the adatom's lowest site to a copy of it, less that site's energy. A structure counts as rearranged, and not as a site, if an atom of the slab has left its place, or if the adatom lies over 2 Å below where it would touch the slab from above (by covalent radii). Hydrogen isn't counted in that height, and at a site the hydrogens may have turned, and one may have left its atom, by up to 4.2 Å.", "doubts": ["Some of these results are doubtful; see the notes after them."], "energies_eV": {"adsorption energy": {"r²SCAN+rVV10": -1.506, "rev-vdW-DF2": -1.091, "PBEsol": -1.944, "HSE06+D3(BJ)": -1.055}, "adsorption energy in a structure with a surface bond to H opened": {"r²SCAN+rVV10": -1.133, "rev-vdW-DF2": -0.924, "PBEsol": -1.143}, "adsorption energy in the rearranged structure": {"r²SCAN+rVV10": -2.229}}, "not_found": ["The barrier for hopping in the easiest direction isn't given in r²SCAN+rVV10, rev-vdW-DF2, PBEsol and HSE06, as r²SCAN+rVV10's lowest route runs below the site from which it starts, by a DFT point on its path, so the atom may be trapped on the way. That route's top lies 0.09, 0.07, 0.14 and 0.05 eV above the site."], "agreement_between_methods": ["The adsorption energy spans 0.889 eV among these 4 methods, or 64% of their mean size.", "The adsorption energy in a structure with a surface bond to H opened spans 0.219 eV among these 3 methods, or 21% of their mean size.", "They agree on the sign of each energy that more than one of them gives."], "sites_and_saddles_in_r²SCAN+rVV10": {"lowest site": {"nearest_neighbours_A": "3 H at 1.74, 1 Si at 2.30, 3 Si at 2.52", "height_over_the_clean_slab's_outermost_atom_A": -0.33, "most_displaced_atom_of_the_slab": "H, by 0.50 Å", "adatom's_Bader_charge_e": 0.37, "adatom's_Hirshfeld_moment_muB": 0.03, "cell's_moment_muB": 1.0, "highest_filled_and_lowest_empty_level_at_the_sampled_k_points_from_the_vacuum_eV": {"HSE06+D3(BJ)": [-3.2, -3.06]}, "atoms_around_the_adatom_A": "Cu 0.00 0.00 0.00; H -1.49 -0.86 0.24; H 0.00 1.73 0.24; H 1.50 -0.86 0.24; Si 0.00 0.00 -2.30; Si -1.85 -1.07 -1.32; Si 0.00 2.14 -1.32; Si 1.86 -1.07 -1.32"}, "saddle of the hop, whose barrier isn't given": {"energy_over_the_lowest_site_eV": 0.087, "nearest_neighbours_A": "2 H at 1.68, 1 Si at 2.32, 1 H at 2.39, 2 Si at 2.40", "height_over_the_clean_slab's_outermost_atom_A": -0.29, "most_displaced_atom_of_the_slab": "H, by 0.36 Å", "adatom's_Bader_charge_e": 0.35, "adatom's_Hirshfeld_moment_muB": 0.03, "cell's_moment_muB": 1.0, "highest_filled_and_lowest_empty_level_at_the_sampled_k_points_from_the_vacuum_eV": {"HSE06+D3(BJ)": [-3.17, -3.05]}, "adatom's_rough_share_of_the_motion_along_the_path": 0.56, "atoms_around_the_adatom_A": "Cu 0.00 0.00 0.00; H -1.59 -0.48 0.24; H 1.59 -0.48 0.24; Si 0.00 0.56 -2.25; H 0.00 2.38 0.21; Si -1.89 -0.58 -1.37; Si 1.89 -0.58 -1.37; Si 0.00 2.70 -1.29; H 0.00 -3.92 0.29; Si 1.92 -2.84 -1.97; Si -1.92 -2.84 -1.97; Si 0.00 -3.93 -1.20"}, "rearranged structure": {"energy_over_the_lowest_site_eV": -0.723, "place": "beneath the surface", "nearest_neighbours_A": "1 Si at 2.37, 2 Si at 2.39, 1 Si at 2.49, 2 Si at 2.64, 1 Si at 2.67, 1 Si at 2.79, 2 Si at 2.81", "height_over_the_clean_slab's_outermost_atom_A": -3.95, "most_displaced_atom_of_the_slab": "Si, by 0.08 Å", "adatom's_Bader_charge_e": 0.05, "adatom's_Hirshfeld_moment_muB": 0.04, "cell's_moment_muB": 0.5, "atoms_around_the_adatom_A": "Cu 0.00 0.00 0.00; Si 1.97 1.14 -0.68; Si -1.99 1.13 -0.68; Si -0.02 -2.29 -0.67; Si -0.02 -0.01 2.49; Si -0.01 2.22 -1.44; Si 1.91 -1.12 -1.44; Si -1.95 -1.13 -1.44; Si 1.92 1.10 1.70; Si -1.95 1.10 1.70; Si -0.02 -2.24 1.70; H -0.01 -0.01 3.99"}, "structure with a surface bond to H opened": {"found": "Apart from the search, by a relaxation that began with the atom inside such a bond. Here one Si–H bond has gone from 1.50 to 3.36 Å, with that H 1.50 Å from the adatom. Any other method relaxed this structure.", "nearest_neighbours_A": "1 H at 1.50, 1 Si at 2.25", "height_over_the_clean_slab's_outermost_atom_A": 0.72, "most_displaced_atom_of_the_slab": "H, by 2.02 Å, with its neighbours 1 Cu at 1.50 Å", "adatom's_Hirshfeld_moment_muB": 0.38, "atoms_around_the_adatom_A": "Cu 0.00 0.00 0.00; H 1.04 0.64 0.87; Si -0.04 -0.02 -2.25; Si 1.88 1.09 -2.98; Si -1.96 1.09 -2.98; Si -0.04 -2.25 -2.98; H 1.88 3.29 -0.71; H 3.79 -0.02 -0.71; H 1.87 -3.34 -0.72; H -1.96 3.29 -0.71; H -3.87 -0.02 -0.72; H -1.95 -3.34 -0.72"}}, "clean_surface": {"band_edges_on_a_Γ_centred_3x3_mesh_from_the_vacuum_eV": {"r²SCAN+rVV10": [-4.92, -3.63], "HSE06+D3(BJ)": [-5.15, -3.44]}, "the_same_at_the_k_points_of_the_adatom's_runs,_which_can_miss_the_edges": {"r²SCAN+rVV10": [-4.92, -3.63], "HSE06+D3(BJ)": [-5.15, -3.44]}}, "free_atom": {"moment_muB": {"r²SCAN+rVV10": 1.0, "rev-vdW-DF2": 1.0, "PBEsol": 1.0, "HSE06+D3(BJ)": 1.0}}, "notes_on_the_results": {"doubts": ["The search's lowest site opens no bond of the surface's caps. A separate start, with the atom inside one of the surface's bonds to H, ended with one Si–H bond open, 0.37 eV higher in r²SCAN+rVV10. That is only a local minimum, and other such structures, which can be far lower, weren't sought.", "The search met a structure in which the atom has gone beneath the surface, or displaced or reacted with its atoms, and which is 0.72 eV lower in r²SCAN+rVV10. So any barriers are those of a metastable adatom, and the barrier to that structure, which wasn't calculated, may be lower.", "In r²SCAN+rVV10 the rearranged structure has partly filled or nearly touching levels, so the energy and moment there may depend on the cell and the k-mesh, and no polaron was sought.", "For the lowest site and saddle of the hop, the program warned in HSE06+D3(BJ) that the gap may close between the k-points."]}, "run_times": ["r²SCAN+rVV10 relaxation of a clean slab (72 atoms): 49 s on 16 vCPUs (AMD EPYC).", "search for sites and paths on the learned potential PET-MAD-S v1.6.0 (73 atoms): 138 s on 8 vCPUs (AMD EPYC).", "r²SCAN+rVV10 single points that steer the search in the DFT code, 11 runs (73 atoms): 22 to 76 s each on 16 vCPUs (AMD EPYC).", "search for sites and paths on the learned potential PET-MAD-S v1.6.0, corrected to the DFT points so far, 8 runs (73 atoms): 116 to 862 s each on 8 vCPUs (AMD EPYC).", "r²SCAN+rVV10 points that settle a minimum, and its search for lower states, in the DFT code, 3 runs (73 atoms): 95 to 207 s each on 16 vCPUs (AMD EPYC).", "r²SCAN+rVV10 points that settle a saddle, and its search for lower states, in the DFT code, 2 runs (73 atoms): 142 to 167 s each on 16 vCPUs (AMD EPYC).", "r²SCAN+rVV10 single point of a clean slab, with the search for lower states, in the DFT code (72 atoms): 60 s on 16 vCPUs (AMD EPYC).", "r²SCAN+rVV10 states of a free atom in the DFT code (1 atoms): 30 s on 8 vCPUs (AMD EPYC).", "r²SCAN+rVV10 single point of a clean slab, for its band edges, in the DFT code (72 atoms): 6 s on one H200.", "r²SCAN+rVV10 points that settle a minimum, and its search for lower states, in the DFT code (73 atoms): 74 s on one H100.", "rev-vdW-DF2 relaxation of a clean slab, 2 runs (72 atoms): 23 to 64 s each on 16 vCPUs (AMD EPYC).", "rev-vdW-DF2 points that settle a minimum, and its search for lower states, in the DFT code (73 atoms): 48 s on one H100.", "PBEsol relaxation of a clean slab, 2 runs (72 atoms): 12 to 44 s each on 16 vCPUs (AMD EPYC).", "PBEsol points that settle a minimum, and its search for lower states, in the DFT code (73 atoms): 30 s on one H100.", "r²SCAN+rVV10 single points for the adatom's vibrations in the DFT code, 2 runs (73 atoms): 110 to 112 s each on 16 vCPUs (AMD EPYC).", "rev-vdW-DF2 single point of a clean slab, with the search for lower states, in the DFT code (72 atoms): 39 s on 16 vCPUs (AMD EPYC).", "rev-vdW-DF2 states of a free atom in the DFT code (1 atoms): 20 s on 8 vCPUs (AMD EPYC).", "rev-vdW-DF2 points that settle a minimum, and its search for lower states, in the DFT code (73 atoms): 92 s on 16 vCPUs (AMD EPYC).", "rev-vdW-DF2 points that settle a saddle, and its search for lower states, in the DFT code (73 atoms): 92 s on 16 vCPUs (AMD EPYC).", "PBEsol single point of a clean slab, with the search for lower states, in the DFT code (72 atoms): 54 s on 16 vCPUs (AMD EPYC).", "PBEsol states of a free atom in the DFT code (1 atoms): 11 s on 8 vCPUs (AMD EPYC).", "PBEsol points that settle a minimum, and its search for lower states, in the DFT code (73 atoms): 66 s on 16 vCPUs (AMD EPYC).", "PBEsol points that settle a saddle, and its search for lower states, in the DFT code (73 atoms): 85 s on 16 vCPUs (AMD EPYC).", "HSE06+D3(BJ) single point of a clean slab, with the search for lower states, in the DFT code (72 atoms): 23 s on one H100.", "HSE06+D3(BJ) states of a free atom in the DFT code (1 atoms): 29 s on 8 vCPUs (AMD EPYC).", "HSE06+D3(BJ) single point of a clean slab, for its band edges, in the DFT code (72 atoms): 10 s on one H100.", "HSE06+D3(BJ) single points, with the search for lower states, in the DFT code (73 atoms): 42 s on one H200."]}